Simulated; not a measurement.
{"formula": "LaMg2Cu", "space_group": "Cmcm", "property": "Bader charges", "method": {"name": "r²SCAN, with Bader's analysis of an all-electron density by linearised augmented plane waves (LAPW), on the structure that was relaxed by PAW", "program": "The DFT code, after a first analysis in the DFT code", "known_error": "LAPW is used since a first analysis by PAW showed a very flat density between the atoms. There a small change of the density can create, remove or multiply the electrons outside the atoms, and the DFT code warns that even a small error or strain can change an atom's charge by over 1 e. We give no figure for LAPW's own error, and these values are for one functional, one volume and one k-mesh, and for its default basis. A larger basis can still change or remove a faint maximum."}, "notes": ["A Bader charge is not an oxidation state: in a salt it's usually smaller, and in an alloy it also counts how the atoms share the space.", "Our own script averages the atoms' charges, and gives any maximum of the density on a bond between two like atoms of a non-metal or metalloid to those atoms.", "Electrons between the atoms, as in an electride, count as an atom's unless the density has a maximum there."], "values": {"mean_charges_e": {"La": 1.03, "Mg": 0.88, "Cu": -2.78}, "mean_basin_volumes_Å3": {"La": 28.0, "Mg": 13.5, "Cu": 38.6}}, "structure": {"cell": {"a": 4.526, "b": 10.195, "c": 8.119}, "sites": [["La", "4c", 0, 0.0523, 0.25], ["Mg", "8f", 0, 0.3454, 0.0552], ["Cu", "4c", 0, 0.7666, 0.25]], "relaxed_in": "r²SCAN", "starting_structure": "a calculated one from the Open Quantum Materials Database"}, "ground_state": {"method": "r²SCAN", "program": "dft", "energy_above_hull_meV_per_atom": 0, "magnetic_order": "none"}, "notes_on_the_results": {"notes": ["LAPW finds no maxima of the density that belong to no atom, but a small change of the density could create some.", "A run by PAW on the same build, with a cutoff of 700 eV, has no electrons outside the atoms, and the same charges within 0.01 e."]}, "run_times": {"this_property": ["r²SCAN single point with Bader charges (8 atoms, 480 k-points): 30 s on 4 vCPUs (AMD EPYC).", "r²SCAN all-electron LAPW single point with Bader charges (8 atoms, 480 k-points): 1.9 min on 4 vCPUs (Intel Xeon).", "r²SCAN single point with Bader charges (8 atoms, 480 k-points, 700 eV cutoff): 36 s on 4 vCPUs (Intel Xeon).", "Together these used 12 vCPU-minutes."]}}